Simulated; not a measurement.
{"formula": "Sr2Cu4Ge3Sb", "space_group": "P-4m2", "property": "optical response and colour of a metal", "method": {"name": "r²SCAN", "program": "dft", "known_error": "In our tests on 21 metals, its reflectance near 633 nm missed the measured one by 4 percentage points in the median, but by 19 to 28 in copper, TiN and AuAl₂, and in an earlier test by 38 in VN."}, "notes": ["The spectrum is that of independent particles, without local fields or spin–orbit coupling. The free electrons' damping isn't calculated, but taken as 0.1 eV. The transitions between bands are smeared by 0.1 eV, and their lifetimes, which would smooth peaks and dips, are left out.", "A reflectance is a flat surface's at normal incidence, and the colour is that of its mirror reflection in daylight. They and ε are means over polarisations. The film is free-standing and has that mean ε, and the sunlight is AM1.5G. The sphere is far smaller than the wavelength, and a value for a range is a mean over photon energy. The dip is the lowest clear local minimum from 390 to 750 nm, and its place is only rough.", "r²SCAN puts the filled d bands of Cu too high, so any transitions from them begin too low, in a true metal by some tenths of an eV.", "The lowest plasmon is taken as the first energy at which ε₁ rises through zero with an ε₂ under 2, or under 5 if that zero is sharp. The strongest peak of energy loss can lie far higher. Over 8 eV ε₁ often grazes zero, so the plasmon can be many eV wide, and another zero could have counted. Its energy hasn't been tested against measurement."], "structure": {"cell": {"a": 4.342, "c": 10.299}, "sites": [["Sr", "2g", 0, 0.5, 0.2366], ["Cu", "1a", 0, 0, 0], ["Cu", "1b", 0.5, 0.5, 0], ["Cu", "2g", 0, 0.5, 0.6415], ["Ge", "1c", 0.5, 0.5, 0.5], ["Ge", "2g", 0, 0.5, 0.8795], ["Sb", "1d", 0, 0, 0.5]], "relaxed_in": "r²SCAN", "starting_structure": "a calculated one from the Alexandria database"}, "values": {"unscreened_plasma_energy_of_free_electrons_eV": 4.53, "least_unscreened_plasma_energy_over_polarisations_eV": 3.73, "polarisation_of_plasmon_and_onset": "across c", "lowest_plasmon_eV": 13.5, "interband_onset_eV": null, "reflectance_percent": {"450 nm": 32, "550 nm": 46, "633 nm": 57, "650 nm": 59}, "permittivity_at_633_nm": {"ε1": -5.9, "ε2": 8.7}, "dip_in_reflectance": {"wavelength_nm": 470, "reflectance_percent": 30}, "interband_ε2": {"0.5 eV": 106, "0.75 eV": 44, "1 eV": 27, "1.25 eV": 16, "1.5 eV": 13, "2 eV": 8.3, "3 eV": 13, "5 eV": 7.3}, "plasmonic_quality_−ε1/ε2_at_633_nm": 0.68, "colour_CIELAB": {"L*": 73, "a*": 9, "b*": 15, "C*": 18}, "sunlight_absorbed_by_an_opaque_piece_percent": 38, "daylight_through_a_10_nm_film_percent": 52, "width_of_hyperbolic_range_eV": 0.0, "absorption_of_a_small_sphere_in_water_um2_per_um3": {"400 to 700 nm": 23, "700 to 1350 nm": 6.3}, "mean_interband_ε2_from_800_to_2500_nm": 33}, "ground_state": {"method": "r²SCAN", "program": "dft", "energy_above_hull_meV_per_atom": 91, "magnetic_order": "none"}, "notes_on_the_results": {"notes": ["The free electrons' plasma energy is 4.53 eV (4.9 across c and 3.7 along c). The plasmon is given for light polarised across c, where the crystal conducts best. That polarisation's ε₁ first rises through zero at 2.51 eV, but with an ε₂ of 5.9 that is too damped to count as a plasmon. The lowest zero that is sharp, or has little loss, is the plasmon at 13.50 eV.", "Up to 8 eV, the mean ε₂ of the transitions between bands has a local peak of 13 at 3.0 eV. For light polarised across c, the ε₂ of the transitions between bands is already over 1 at 0.3 eV, the lowest energy that is looked at, so no onset is given. A clear window, in which it stays under 1 just above the plasmon, is looked for only where the plasmon lies under 5 eV.", "At 633 nm, by axis, ε is −7.8 + 9.5i across c and −2.1 + 7.2i along c. Depending on the polarisation, it reflects 63% across c and 44% along c, a contrast of 19 points.", "Between 0.5 and 5 eV, a small sphere of it in water absorbs with its most prominent peak at 2.32 eV, where its cross-section for each volume is 35 μm² per μm³ and ε is −3.4 + 5.8i for the polarisation that absorbs most. By 5 eV that cross-section has risen further, to 72. The sphere's plasmon needs ε₁ near −3.5 and a small ε₂.", "From 2.16 eV to 2.51 eV, ε₁ is negative for one polarisation and positive for another, and that is the widest of several such stretches. But to count as hyperbolic it has to be larger in size than ε₂ in both, and no such range is 0.05 eV wide. Within that stretch it comes nearest at 2.32 eV, where ε is −3.4 + 5.8i across c and 2.6 + 4.7i along c."]}, "run_times": {"this_property": ["r²SCAN single point with independent-particle optics (10 atoms, 294 k-points, 147-point k-mesh for the optics, 145 bands, k·p interpolation between the k-points): 76 s on 4 vCPUs (Intel Xeon)."]}}